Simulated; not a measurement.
{"formula": "K2PbO3", "space_group": "Cmc2_1", "property": "elastic stiffness", "method": {"name": "r²SCAN, from the stresses under strains of about 1% with the atoms relaxed, at 0 K", "program": "dft", "known_error": "In our tests of r²SCAN on semiconductors and insulators without moments, the bulk modulus was typically 6% from the measured one (167 crystals), and the shear modulus 4%, mostly too high (57)."}, "notes": ["The constants are the independent ones, in Voigt's notation, with x along a and y in the plane of a and b.", "The first three moduli are a polycrystal's, as Hill's means of Reuss's and Voigt's bounds, and they give the sound speeds and the Debye temperature. The hydrostatic bulk modulus is a single crystal's, in the limit of zero pressure. The minimum conductivity is Cahill's estimate of what vibrations alone would carry in the same solid fully disordered, at high temperature, and isn't the crystal's.", "An elastically stable crystal can still have unstable vibrations.", "The values leave out spin–orbit coupling.", "The remaining notes are on the crystal's structure and ground state.", "A real form can lie above another if it is made at high pressure or temperature. DFT can also misrank two forms, as r²SCAN puts rutile above anatase, and hcp Co above bcc.", "The gap in r²SCAN is typically 20 to 30% too narrow, by our tests."], "structure": {"cell": {"a": 10.632, "b": 6.966, "c": 6.007}, "sites": [["K", "8b", 0.1627, 0.1381, 0], ["Pb", "4a", 0, 0.4007, 0.4679], ["O", "4a", 0, 0.1251, 0.3581], ["O", "8b", 0.1332, 0.4656, 0.733]], "relaxed_in": "r²SCAN", "starting_structure": "a calculated one from the Materials Project"}, "values": {"bulk_modulus_GPa": 44.8, "shear_modulus_GPa": 19.1, "young_modulus_GPa": 50.2, "poisson_ratio": 0.31, "elastically_stable": true, "elastic_constants_GPa": {"C11": 78.4, "C12": 32.6, "C13": 15.2, "C22": 55.2, "C23": 30.5, "C33": 125, "C44": 22.1, "C55": 10.4, "C66": 15.0}, "density_g_per_cm3": 4.98, "hydrostatic_bulk_modulus_GPa": 43.5, "bulk_modulus_bounds_GPa": [43.5, 46.1], "shear_modulus_bounds_GPa": [16.7, 21.5], "universal_anisotropy_index": 1.5, "bulk_over_shear_modulus": 2.35, "young_moduli_along_x_y_z_GPa": [59.1, 36.8, 108], "linear_compressibilities_along_x_y_z_per_TPa": [7.13, 11.5, 4.33], "longitudinal_sound_speed_km_per_s": 3.76, "transverse_sound_speed_km_per_s": 1.96, "mean_sound_speed_km_per_s": 2.19, "debye_temperature_K": 247, "minimum_lattice_thermal_conductivity_W_per_m_K": 0.61}, "ground_state": {"method": "r²SCAN", "program": "dft", "energy_above_hull_meV_per_atom": 29, "magnetic_order": "none"}, "notes_on_the_results": {"notes": ["The remaining notes are on the crystal's structure and ground state.", "The crystal lies 29 meV per atom above another structure of this formula, a measured one (COD 1527292) in space group P6_3/mcm."]}, "run_times": {"this_property": ["r²SCAN relaxation in a fixed cell for the elastic constants, 7 runs (12 atoms, 105 k-points): from 28 s to 58 s (both of those: 5 steps) on 4 vCPUs, summing to 4.6 min."]}}